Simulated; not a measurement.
{"fragment": "CH3CH(CH3)NC(CH3)N", "formula": "C5H10N2", "face": "NiAl(110)", "about": "Part of a network of reactions for the thermal atomic layer deposition of NiAl on itself. The slab was cut from the crystal at rev-vdW-DF2's lattice (a = 2.881 Å), and is 6.2 Å thick, with its lowest 50% of atoms held and Al and Ni outermost. In rev-vdW-DF2 it had the lowest surface energy of 8 endings of 5 low-index faces that aren't polar, each in its smallest cell, at chemical potentials midway between those of the film's equilibria with its two neighbouring solids. In rev-vdW-DF2's tests of this slab with Cl, CO and an adatom, a finer k-mesh than the energies' moved an energy of adsorption by up to 0.02 eV (1.2%), a wider cell (where the site was the same) by 0.01 eV (1.1%), and more held layers by 0.04 eV (2.9%), where the percentages are of those energies' mean size.", "method": "Plane-wave PAW DFT. rev-vdW-DF2 made the structures and vibrations, from starts that learned potentials proposed, and r²SCAN+rVV10, optB88-vdW and RPBE are single points on those structures. optB88-vdW is close kin to rev-vdW-DF2, so their agreement shows little, and RPBE has no dispersion, so it binds large fragments too weakly. A star marks what is adsorbed. Each fragment is alone in its cell on a clean face, where a film that grows is crowded and rough. Energies are electronic, with no zero-point energy unless they say so. The slab is Al32Ni32, with its lowest 32 atoms held, in a cell of 0.94 nm² by 25 Å, with a dipole correction. Its k-mesh is 2×2 shifted for structures and 3×3 for energies, which are extrapolated from a Gaussian smearing of 0.2 eV. Each energy had a search for lower electronic states. rev-vdW-DF2's also tested for a magnet, and the other methods have spin only where it found one. Free molecules and solids were relaxed in rev-vdW-DF2 too, in cells and meshes of their own, and each method has one cutoff for them and the slab. Atoms count as bonded within 1.22 times the sum of their covalent radii plus 0.1 Å, and hollows of different stacking aren't told apart. Wavenumbers are with the slab held still, so by the reduced mass the stretch of a bond to one of its atoms is too low, by up to about half where that atom is much the lighter.", "search": "The learned potential PET-MAD relaxed 112 starts, which were made by docking it at random sites. It then tried 96 changes to the lowest. Another learned potential relaxed 144 more starts. DFT relaxed 5 of the proposed structures.", "known_errors": ["Against 9 binding energies of H, O and small molecules on Ru, Rh and Ir, derived from measurements, the mean absolute error was 0.33 eV (29% of the mean size) in rev-vdW-DF2, 0.49 (43%) in r²SCAN+rVV10, 0.33 (29%) in optB88-vdW and 0.29 (25%) in RPBE. In rev-vdW-DF2, all of them were too strong. RPBE's error is mostly that of NH₃ and two alkanes, which it binds too weakly or not at all. In rev-vdW-DF2, 7 differences between them of over 0.2 eV (0.61 on average) were 25% off, and 100% had the right sign. So rev-vdW-DF2 missed our pass mark (0.2 eV and 25%, with differences under 50% off and 85% right in sign). Trends between faces are barely tested. No measured case had a halogen, a precursor or a large ligand, or was on Mo or a compound.", "A random 75 early fragments were searched again, about three times as hard and from another seed. In rev-vdW-DF2 that found a state over 0.1 eV lower (3% of a mean formation energy) in 6 of them, by at most 0.8 eV. The larger ones among them had had about 50 to 65 starts on PET-MAD, where later ones have 112."], "first_starts_that_became_something_else_on_PET-MAD": {"cyclo[C(CH3)N(CH(CH3)2)N]*": 1}, "formation_energy_eV": {"reaction": "5 CH4(g) + 2 NH3(g) → CH3CH(CH3)NC(CH3)N* + 8 H2(g)", "rev-vdW-DF2": 3.46, "r²SCAN+rVV10": 4.0, "optB88-vdW": 3.25, "RPBE": 5.77, "range": "2.52 eV, 61% of their mean size (0.75 eV without RPBE)", "signs": "agree"}, "in_rev-vdW-DF2": {"bonded": "N to 1 Al and 2 Ni; N to 1 Al", "bonds_to_the_slab_Å": {"N6–Al(s)": [1.87], "N6–Ni(s)": [1.99, 2.07], "N7–Al(s)": [1.99]}, "own_bonds_Å": {"C1–C5": 1.51, "C5–N6": 1.35, "C5–N7": 1.33, "N7–C8": 1.47, "C8–C10": 1.53, "C8–C14": 1.53}, "bader_charge_e": -1.4, "bader_charges_e": {"C1": 0.02, "C5": 1.01, "N6": -1.52, "N7": -1.34, "C8": 0.36, "C10": 0.01, "C14": 0.01}, "work_function_eV": {"clean": 4.89, "with_it": 3.79}, "d_band_centre_of_the_bonded_atoms_when_clean_eV": -1.53, "largest_move_of_a_slab_atom_Å": 0.3, "poses_and_their_eV_above_it_on_the_structures_mesh": [["N to 1 Al and 2 Ni; N to 1 Al", 0.0], ["N to 1 Al and 2 Ni; N to 1 Al", 0.08]], "structure_Å": "C1 0.00 0.00 3.37; H2 0.37 0.79 4.05; H3 -1.01 0.28 3.05; H4 -0.04 -0.94 3.93; C5 0.90 -0.09 2.16; N6 0.50 0.52 1.02; N7 2.07 -0.72 2.17; C8 2.64 -1.28 3.40; H9 2.13 -0.82 4.26; C10 4.13 -0.93 3.49; H11 4.68 -1.36 2.65; H12 4.55 -1.32 4.43; H13 4.27 0.16 3.47; C14 2.42 -2.80 3.47; H15 1.35 -3.05 3.39; H16 2.81 -3.20 4.42; H17 2.95 -3.30 2.65; Al(s) -0.85 1.41 0.09; Ni(s) 1.83 1.36 -0.20; Ni(s) 0.02 -1.10 -0.19; Al(s) 2.66 -1.02 0.29"}, "run_times": ["a search for a fragment's poses with the learned potential PET-MAD (81 atoms): 497 s on 16 vCPUs (AMD EPYC).", "relaxations with a learned potential, and not DFT (81 atoms): 24 s on one shared H100.", "rev-vdW-DF2 relaxation of a slab, 6 runs (64 to 81 atoms): 23 to 161 s each on 16 vCPUs (AMD EPYC, Intel Xeon).", "rev-vdW-DF2 single point on a slab, with a search for lower electronic states, 3 runs (64 to 81 atoms): 12 to 196 s each on 16 vCPUs (AMD EPYC).", "r²SCAN+rVV10 single point on a slab, with a search for lower electronic states, 2 runs (64 to 81 atoms): 68 to 287 s each on 16 vCPUs (AMD EPYC, Intel Xeon).", "optB88-vdW single point on a slab, with a search for lower electronic states, 2 runs (64 to 81 atoms): 25 to 202 s each on 16 vCPUs (AMD EPYC, Intel Xeon).", "RPBE single point on a slab, with a search for lower electronic states, 2 runs (64 to 81 atoms): 17 to 87 s each on 16 vCPUs (AMD EPYC, Intel Xeon).", "rev-vdW-DF2 force constants of an adsorbate by finite differences in the DFT code, 3 runs (81 atoms): 343 to 479 s each on 16 vCPUs (AMD EPYC)."]}